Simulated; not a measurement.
{"formula": "C16H48Si8", "space_group": "P-1", "property": "band gap", "method": {"name": "HSE06, without phonons or spin–orbit coupling, but for the values that name the coupling", "program": "dft", "known_error": "In our tests on crystals of molecules or rare-gas atoms, HSE06's gap was 2 to 4.6 eV narrower than our G₀W₀'s and 3.8 narrower than one measured band gap, though 0.3 above one edge of absorption."}, "notes": ["Coordinates of k are in the reciprocal axes of the conventional cell."], "caution": "The crystal's structure or ground state is in some doubt; see the notes after the results.", "values": {"band_gap_eV": 4.43, "gap_type": "indirect", "valence_top_at": "zone-boundary point k = (0.5, 0.5, 0)", "conduction_bottom_at": "zone-boundary point k = (0, 0.5, 0.5)", "least_direct_gap_eV": 4.49, "least_direct_gap_at": "zone-boundary point k = (0.5, 0, 0.5)", "band_gap_with_spin_orbit_eV": 4.43}, "structure": {"cell": {"a": 9.045, "b": 9.031, "c": 9.686, "alpha": 77.37, "beta": 84.72, "gamma": 65.63}, "sites": [["Si", "2i", -0.0038, 0.1565, 0.0662], ["Si", "2i", 0.0476, 0.8748, 0.1619], ["Si", "2i", 0.1454, 0.1707, 0.6748], ["Si", "2i", 0.3128, 0.7001, 0.2421], ["C", "2i", 0.1061, 0.1609, 0.4906], ["C", "2i", 0.1899, 0.6939, 0.8564], ["C", "2i", 0.1298, 0.3856, 0.6723], ["C", "2i", 0.1666, 0.2226, 0.0776], ["C", "2i", 0.3497, 0.4765, 0.2565], ["C", "2i", 0.3558, 0.7263, 0.4197], ["C", "2i", 0.3591, 0.0161, 0.7203], ["C", "2i", 0.4647, 0.7481, 0.1155], ["H", "2i", -0.0088, 0.2592, 0.4489], ["H", "2i", 0.0099, 0.4784, 0.6363], ["H", "2i", 0.104, 0.0421, 0.4858], ["H", "2i", 0.1695, 0.6976, 0.7459], ["H", "2i", 0.2196, 0.567, 0.9148], ["H", "2i", 0.1248, 0.3565, 0.0379], ["H", "2i", 0.1482, 0.4006, 0.7773], ["H", "2i", 0.203, 0.1762, 0.4202], ["H", "2i", 0.2706, 0.4391, 0.3353], ["H", "2i", 0.205, 0.1968, 0.1871], ["H", "2i", 0.28, 0.6919, 0.5039], ["H", "2i", 0.2952, 0.7222, 0.8606], ["H", "2i", 0.2203, 0.4136, 0.6009], ["H", "2i", 0.3299, 0.4514, 0.1559], ["H", "2i", 0.2727, 0.1613, 0.0156], ["H", "2i", 0.3373, 0.854, 0.418], ["H", "2i", 0.3795, 0.8967, 0.6956], ["H", "2i", 0.3893, 0.9945, 0.8316], ["H", "2i", 0.4753, 0.3973, 0.2887], ["H", "2i", 0.4643, 0.7175, 0.0126], ["H", "2i", 0.4134, 0.3237, 0.8401], ["H", "2i", 0.4827, 0.6468, 0.4476], ["H", "2i", 0.4444, 0.0608, 0.6567], ["H", "2i", 0.4419, 0.8793, 0.0986]], "relaxed_in": "r²SCAN+rVV10", "starting_structure": "a measured one from the Crystallography Open Database"}, "ground_state": {"method": "r²SCAN+rVV10", "program": "dft", "energy_above_hull_meV_per_atom": 57, "band_gap_eV": 3.76, "magnetic_order": "none"}, "notes_on_the_results": {"notes": ["Spin–orbit coupling doesn't change the gap in r²SCAN on this structure, and so is taken not to change HSE06's.", "The remaining notes are on the crystal's structure and ground state.", "The crystal's relaxation moved far from the starting structure.", "Its volume ends 6% smaller than in the measured structure from which it began. The calculation leaves out thermal and zero-point expansion."]}, "run_times": {"this_property": ["HSE06 single point with band energies (72 atoms, 8 k-points, bands at 5 k-points): 39 s on 32 vCPUs (Intel Xeon).", "r²SCAN single point, 2 runs (72 atoms): 6 s (18 k-points) and 21 s (4×4×4 k-mesh) on 16 vCPUs (AMD EPYC).", "r²SCAN single point with band energies, 2 runs (72 atoms, 18 k-points): 26 s (bands at 82 k-points) and 43 s (bands at 96 k-points) on 16 vCPUs.", "r²SCAN+SOC single point with band energies (72 atoms, 18 k-points, with a search for the band edges over many further k-points): 21 s on 16 vCPUs (AMD EPYC).", "Together these used 52 vCPU-minutes.", "Of these, the runs added for a study of the band edges with spin–orbit coupling (methods run: r²SCAN, r²SCAN+SOC) used 31 vCPU-minutes.", "A calculation may also rest on runs that weren't added for it."]}}